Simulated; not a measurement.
{"material": "amorphous Si₀.₇Al₀.₃O₁.₈₅ on 4H-SiC", "family": "amorphous insulators on GaN and silicon carbide", "design": {"channel": "4H-SiC", "host": "Si", "guest": "Al", "share": 0.3, "nitrogen": 0}, "what": "one cell of amorphous Si₀.₇Al₀.₃O₁.₈₅", "formula": "Al12O74Si28", "method": "Quenched from the melt with the learned potential PET-MAD, which also gave the vibrations, and relaxed with its cell in r²SCAN (our DFT code). The gap with vibrations is from one snapshot, so its difference from the gap at rest is noisy. A gap is at Γ. It passes over one filled level for every 20 anions, and up to as many empty ones that are spread over fewer than ten atoms. The optical permittivity is from r²SCAN in VASP.", "check_against_measurements": {"summary": "Barriers for holes were compared with 18 photoemission values from three groups, mostly of simple oxides on GaN. A change of insulator within one group's values was 0.63 eV off, against 1.03 eV for predicting no change, but among the metal oxides alone it was hardly better than predicting no change. Barriers for electrons failed the same check (1.6 eV off, no better than no change), and oxynitrides, the interface's own dipole and the other properties are unchecked.", "properties": {"barrier for holes": {"bar": "missed, with an error in a change of 0.63 eV, where 0.5 was allowed and predicting no change gives 1.03", "least_change_taken_as_resolved": "0.65 eV"}}, "failed": {"barrier for electrons": "an error in a change of 1.63 eV, against a bar of 0.50 and 1.60 for predicting no change"}}, "known_limit": "Against 12 measured cases on GaN and SiC, ten of this method's conduction edges were within about 0.8 eV, as often high as low. MgO's was about 3 eV too low, and that of an oxide of Al and Ti 1.5 eV too high. So a change in the barrier for electrons between insulators was no better than predicting none.", "caveats": ["By our own rule, a cell is partly crystallised if its cations' strongest Bragg peak is over half a perfect crystal's. Glassy ones have 0.15 to 0.4 of it, and some lie between.", "The hybrid's gaps of these glasses can miss those of real films by about 2 eV either way. Silica's is 9.9 eV against a measured 8.9 (Afanas'ev and Stesmans, 2000), and MgO's barriers on GaN are 2.3 eV for holes and 0.1 for electrons, against a measured 1.2 and 2.8 (Supardan and colleagues, 2019)."], "quench_ps": 13.8, "partly_crystallised": false, "density_g_cm3": 2.361, "optical_permittivity_zz": 2.258, "gap_ev": {"r2scan": 4.756, "hse06": 5.839, "dielectric_dependent_pbe0": 8.582, "dielectric_dependent_pbe0_with_vibrations": 8.791}, "cations": {"Al": {"anions_around": 4.25, "median_bond_angstrom": 1.794}, "Si": {"anions_around": 4.0, "median_bond_angstrom": 1.621}}, "largest_force_left_ev_angstrom": 0.025, "structure_from_learned_potential": {"lattice_angstrom": [[11.76, 0.0, 0.0], [0.0, 11.76, 0.0], [0.0, 0.0, 11.76]], "sites_fractional": [["Si", 0.7455, 0.439, 0.7988], ["Al", 0.8189, 0.6504, 0.1421], ["Al", 0.8566, 0.5402, 0.5773], ["Al", 0.2756, 0.7779, 0.5769], ["Si", 0.5851, 0.8312, 0.9053], ["O", 0.3448, 0.498, 0.4179], ["O", 0.8754, 0.3298, 0.2835], ["O", 0.6846, 0.0608, 0.9214], ["Si", 0.9521, 0.4192, 0.2002], ["O", 0.2273, 0.469, 0.8437], ["O", 0.2646, 0.7833, 0.4241], ["O", 0.2634, 0.9387, 0.5697], ["Si", 0.3973, 0.4516, 0.0809], ["O", 0.1614, 0.8751, 0.2797], ["O", 0.0056, 0.2353, 0.8742], ["O", 0.951, 0.656, 0.5786], ["O", 0.2165, 0.658, 0.228], ["O", 0.5154, 0.6044, 0.3309], ["O", 0.345, 0.6406, 0.5993], ["Al", 0.238, 0.6398, 0.0862], ["O", 0.0579, 0.7018, 0.3796], ["Si", 0.5344, 0.5654, 0.8926], ["Al", 0.2098, 0.9351, 0.424], ["Si", 0.6961, 0.144, 0.0298], ["O", 0.9972, 0.814, 0.8715], ["O", 0.2735, 0.5013, 0.0681], ["Si", 0.081, 0.6284, 0.6292], ["O", 0.898, 0.697, 0.0277], ["O", 0.3774, 0.1646, 0.1622], ["Al", 0.3988, 0.6823, 0.747], ["O", 0.063, 0.9263, 0.4665], ["Si", 0.1751, 0.5933, 0.8481], ["Si", 0.9522, 0.1907, 0.568], ["O", 0.9667, 0.9767, 0.2526], ["O", 0.9826, 0.37, 0.079], ["O", 0.4852, 0.8833, 0.9808], ["O", 0.4672, 0.9879, 0.5221], ["Si", 0.4432, 0.055, 0.4028], ["O", 0.8458, 0.248, 0.6356], ["Si", 0.4206, 0.8272, 0.0913], ["O", 0.6817, 0.104, 0.7005], ["Si", 0.0781, 0.9389, 0.182], ["O", 0.6136, 0.9039, 0.7904], ["Si", 0.0159, 0.7499, 0.9916], ["Si", 0.2942, 0.5182, 0.544], ["O", 0.3966, 0.277, 0.7859], ["O", 0.5299, 0.706, 0.8532], ["O", 0.5329, 0.0122, 0.3056], ["O", 0.153, 0.0475, 0.1509], ["Si", 0.4371, 0.2017, 0.0461], ["Si", 0.6582, 0.0625, 0.2753], ["O", 0.663, 0.7603, 0.3535], ["O", 0.1551, 0.5419, 0.5521], ["O", 0.7753, 0.52, 0.6905], ["O", 0.6592, 0.1922, 0.3198], ["O", 0.0663, 0.595, 0.7601], ["Si", 0.1742, 0.739, 0.3228], ["O", 0.3919, 0.0543, 0.7285], ["O", 0.8771, 0.4586, 0.4652], ["O", 0.6946, 0.819, 0.9854], ["O", 0.8908, 0.9609, 0.0017], ["O", 0.3973, 0.8254, 0.6746], ["O", 0.6454, 0.2514, 0.5372], ["O", 0.7044, 0.0405, 0.1397], ["O", 0.8017, 0.2238, 0.023], ["O", 0.4312, 0.4356, 0.213], ["O", 0.3261, 0.4171, 0.6242], ["O", 0.1211, 0.649, 0.9741], ["Si", 0.5812, 0.2596, 0.4172], ["Si", 0.9543, 0.3714, 0.3915], ["Si", 0.3468, 0.1551, 0.8161], ["O", 0.3107, 0.0326, 0.3567], ["O", 0.0681, 0.8342, 0.0899], ["O", 0.3403, 0.7311, 0.0403], ["O", 0.0468, 0.1576, 0.6612], ["O", 0.0494, 0.4278, 0.3057], ["O", 0.3546, 0.924, 0.1545], ["Al", 0.7788, 0.9021, 0.0752], ["Si", 0.7705, 0.8401, 0.3316], ["Si", 0.3872, 0.9604, 0.6323], ["Si", 0.4579, 0.4803, 0.339], ["O", 0.8714, 0.8383, 0.4282], ["O", 0.265, 0.6888, 0.8087], ["O", 0.6769, 0.3273, 0.7496], ["O", 0.85, 0.4085, 0.876], ["O", 0.5753, 0.1983, 0.0605], ["O", 0.444, 0.5336, 0.7901], ["O", 0.8077, 0.812, 0.1989], ["O", 0.6774, 0.625, 0.1705], ["O", 0.4624, 0.1885, 0.4238], ["O", 0.126, 0.7569, 0.6042], ["Si", 0.7057, 0.0087, 0.7957], ["Al", 0.3435, 0.4115, 0.7695], ["Al", 0.2948, 0.0487, 0.1918], ["Si", 0.7111, 0.2323, 0.6561], ["O", 0.6571, 0.5151, 0.8742], ["O", 0.2106, 0.1567, 0.8109], ["O", 0.8952, 0.5429, 0.1975], ["O", 0.5146, 0.7761, 0.1812], ["O", 0.5494, 0.39, 0.3919], ["O", 0.4888, 0.5373, 0.0168], ["O", 0.9024, 0.0904, 0.4903], ["Al", 0.9143, 0.3075, 0.9641], ["Al", 0.0058, 0.7835, 0.4893], ["O", 0.7473, 0.978, 0.3407], ["O", 0.0416, 0.0201, 0.8357], ["Al", 0.939, 0.9853, 0.3985], ["Si", 0.939, 0.9411, 0.8738], ["Si", 0.0739, 0.1489, 0.798], ["Si", 0.5907, 0.6882, 0.2532], ["O", 0.0081, 0.2828, 0.4813], ["O", 0.8328, 0.9563, 0.7845], ["O", 0.4074, 0.3322, 0.0158], ["O", 0.3944, 0.1215, 0.9419]]}, "structure_after_r2scan": {"lattice_angstrom": [[11.791, 0.019, -0.018], [0.019, 11.768, -0.148], [-0.018, -0.148, 11.63]], "sites_fractional": [["Si", 0.7468, 0.4406, 0.8051], ["Al", 0.8208, 0.6498, 0.1433], ["Al", 0.8579, 0.5429, 0.5868], ["Al", 0.2764, 0.7767, 0.5737], ["Si", 0.5864, 0.8318, 0.9022], ["O", 0.3436, 0.4992, 0.409], ["O", 0.8741, 0.3352, 0.291], ["O", 0.6827, 0.0649, 0.9214], ["Si", 0.9509, 0.4255, 0.2112], ["O", 0.2282, 0.4668, 0.8345], ["O", 0.2649, 0.7825, 0.4201], ["O", 0.2639, 0.9372, 0.5698], ["Si", 0.397, 0.4541, 0.0752], ["O", 0.1617, 0.8749, 0.2768], ["O", 0.0051, 0.2315, 0.8848], ["O", 0.9507, 0.6587, 0.5762], ["O", 0.2131, 0.6554, 0.2228], ["O", 0.5193, 0.6037, 0.3298], ["O", 0.3453, 0.6388, 0.5941], ["Al", 0.2372, 0.6405, 0.0799], ["O", 0.057, 0.7039, 0.3763], ["Si", 0.5341, 0.567, 0.8901], ["Al", 0.2106, 0.9355, 0.4229], ["Si", 0.695, 0.1464, 0.0338], ["O", 0.9903, 0.8104, 0.869], ["O", 0.273, 0.5018, 0.0604], ["Si", 0.0818, 0.6285, 0.6225], ["O", 0.9003, 0.6863, 0.0258], ["O", 0.3724, 0.1716, 0.1632], ["Al", 0.4001, 0.6803, 0.7419], ["O", 0.0643, 0.9272, 0.4668], ["Si", 0.1763, 0.5912, 0.8409], ["Si", 0.951, 0.1862, 0.5729], ["O", 0.9674, 0.9785, 0.2529], ["O", 0.9797, 0.3771, 0.0868], ["O", 0.486, 0.8824, 0.9794], ["O", 0.4672, 0.9853, 0.5206], ["Si", 0.4424, 0.0549, 0.4035], ["O", 0.8463, 0.2494, 0.6393], ["Si", 0.4203, 0.8291, 0.0902], ["O", 0.6822, 0.1051, 0.6991], ["Si", 0.0775, 0.9388, 0.1802], ["O", 0.6145, 0.9045, 0.7876], ["Si", 0.0134, 0.7455, 0.9878], ["Si", 0.294, 0.5166, 0.537], ["O", 0.3939, 0.2741, 0.7793], ["O", 0.5314, 0.7058, 0.8487], ["O", 0.532, 0.0129, 0.3042], ["O", 0.1528, 0.0454, 0.148], ["Si", 0.4372, 0.2048, 0.0484], ["Si", 0.6569, 0.0627, 0.2768], ["O", 0.6627, 0.762, 0.3524], ["O", 0.1557, 0.5407, 0.5443], ["O", 0.7753, 0.5236, 0.6988], ["O", 0.6582, 0.1928, 0.3222], ["O", 0.0668, 0.5931, 0.7532], ["Si", 0.1726, 0.739, 0.3189], ["O", 0.3923, 0.0517, 0.73], ["O", 0.8901, 0.4489, 0.4861], ["O", 0.6959, 0.8204, 0.9825], ["O", 0.8897, 0.9611, 0.0039], ["O", 0.3989, 0.8232, 0.6717], ["O", 0.6451, 0.2572, 0.5404], ["O", 0.704, 0.0409, 0.1401], ["O", 0.8001, 0.2262, 0.0295], ["O", 0.4327, 0.437, 0.2071], ["O", 0.3282, 0.4152, 0.6144], ["O", 0.1211, 0.648, 0.9674], ["Si", 0.5793, 0.261, 0.4201], ["Si", 0.9594, 0.3654, 0.3996], ["Si", 0.3462, 0.1545, 0.8168], ["O", 0.3098, 0.0343, 0.3576], ["O", 0.0651, 0.832, 0.0872], ["O", 0.3358, 0.7358, 0.0384], ["O", 0.0448, 0.1549, 0.6678], ["O", 0.0512, 0.426, 0.3152], ["O", 0.3595, 0.9304, 0.1546], ["Al", 0.7779, 0.9038, 0.0761], ["Si", 0.7695, 0.8414, 0.3315], ["Si", 0.3882, 0.9576, 0.6316], ["Si", 0.4593, 0.4811, 0.3351], ["O", 0.872, 0.8399, 0.4268], ["O", 0.2663, 0.6859, 0.804], ["O", 0.6772, 0.3288, 0.7552], ["O", 0.8513, 0.4089, 0.8818], ["O", 0.5743, 0.1991, 0.0688], ["O", 0.446, 0.5317, 0.7847], ["O", 0.8077, 0.8125, 0.1971], ["O", 0.6786, 0.6257, 0.1656], ["O", 0.4624, 0.1882, 0.4286], ["O", 0.1278, 0.7563, 0.6017], ["Si", 0.705, 0.0106, 0.7945], ["Al", 0.3453, 0.4092, 0.7611], ["Al", 0.2936, 0.0532, 0.1908], ["Si", 0.7118, 0.2338, 0.6586], ["O", 0.6573, 0.5164, 0.8812], ["O", 0.2101, 0.1543, 0.8169], ["O", 0.896, 0.5506, 0.214], ["O", 0.5122, 0.7738, 0.1796], ["O", 0.5464, 0.3898, 0.3913], ["O", 0.4848, 0.5431, 0.0142], ["O", 0.8967, 0.0837, 0.4984], ["Al", 0.9126, 0.3088, 0.9717], ["Al", 0.0055, 0.7858, 0.4888], ["O", 0.7453, 0.9785, 0.3418], ["O", 0.0425, 0.0165, 0.8402], ["Al", 0.9401, 0.9846, 0.4001], ["Si", 0.9376, 0.94, 0.8748], ["Si", 0.0737, 0.1456, 0.8052], ["Si", 0.591, 0.6878, 0.2504], ["O", 0.0113, 0.2677, 0.4796], ["O", 0.8326, 0.959, 0.7843], ["O", 0.4114, 0.3334, 0.0102], ["O", 0.3978, 0.1229, 0.9416]]}, "run_times": ["r²SCAN and HSE06 on the channel's crystal in our DFT code (8 atoms): 8 s on 16 vCPUs (Intel Xeon).", "melt, quench and vibrations of the glass with PET-MAD, 6 runs (114 atoms): 998 to 3,211 s each on 4 vCPUs (AMD EPYC, Intel Xeon).", "r²SCAN relaxation of the glass in our DFT code, 6 runs (114 atoms): 89 to 119 s each on 16 vCPUs (AMD EPYC).", "levels of the glass in our DFT code, once with HSE06 and twice with dielectric-dependent PBE0, 6 runs (114 atoms): 182 to 553 s each on 16 vCPUs (AMD EPYC).", "melt and quench of the insulator on the channel with PET-MAD, 10 runs (294 atoms): 1,124 to 1,945 s each on 16 vCPUs (AMD EPYC).", "r²SCAN relaxation of the stack in our DFT code, 10 runs (390 atoms): 142 to 563 s each on 16 vCPUs (AMD EPYC, Intel Xeon)."]}